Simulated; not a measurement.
{"series": "Substitutes for Te, and its vacancy, at the Frank partial of interstitial type (Te core) in CdTe", "what_changes": "the defect", "about": "These values are gathered from the members' own records, and the series may have further members that aren't given here. A pair of members is compared in the methods that have both. The methods disagree on it if two put it in opposite orders, each by more than any stated margin, and it's otherwise too close to tell if one is within that margin. Signs are counted likewise. A percentage is null where the mean size is within the margin. Agreement between methods doesn't show that they're right.", "quantities": [{"quantity": "the binding energy at the best place found, with the Fermi level at mid-gap unless a note says otherwise, in eV (positive for attraction)", "methods_and_checks": ["Plane-wave PAW DFT, on periodic arrays of dislocations 1 to 4 nm apart. r²SCAN relaxed the structures, and the other methods are single points. This kind of calculation missed its small check against measurements. In Si, r²SCAN binds neutral O 44% and neutral B 90% more strongly than measured, and neutral Au 53% more weakly, though measurements average over sites. A weaker check of sites, mostly against images of nitride alloys, passed with 9 of 10: in eight cases in GaN, AlN and diamond (four from one experiment) r²SCAN puts the solute on the observed side of the core, as its size alone would, and in GaN it picks the dislocation that gathers more Al, but not the one that gathers more Mg. Binding energies in other hosts, and the charge levels, are unchecked."], "members": [{"member": "vacancy", "note": "Its charge is 0 at the core and +2 in the perfect crystal. Its record lists doubts.", "r²SCAN": 2.6, "HSE06": 2.28, "dielectric-dependent r²SCAN hybrid": 2.5}, {"member": "N", "note": "Its charge is 0 at the core and −1 in the perfect crystal.", "r²SCAN": 0.9, "HSE06": 1.12, "dielectric-dependent r²SCAN hybrid": 1.12}, {"member": "O", "note": "Its record lists doubts.", "r²SCAN": 1.18, "HSE06": 1.34, "dielectric-dependent r²SCAN hybrid": 1.31}, {"member": "F", "note": "Its charge is −1 at the core and +1 in the perfect crystal. Its record lists doubts.", "r²SCAN": 1.5, "HSE06": 1.17, "dielectric-dependent r²SCAN hybrid": 1.44}, {"member": "P", "note": "Its charge is −1 at the core and −1 in the perfect crystal. Its record lists doubts.", "r²SCAN": 0.61, "HSE06": 0.7, "dielectric-dependent r²SCAN hybrid": 0.7}, {"member": "S", "r²SCAN": 0.33, "HSE06": 0.33, "dielectric-dependent r²SCAN hybrid": 0.34}, {"member": "Cl", "note": "Its charge is +1 at the core and +1 in the perfect crystal. Its record lists doubts.", "r²SCAN": 0.67, "HSE06": 0.69, "dielectric-dependent r²SCAN hybrid": 0.72}, {"member": "As", "note": "Its charge is −1 at the core and −1 in the perfect crystal. Its record lists doubts.", "r²SCAN": 0.84, "HSE06": 0.9, "dielectric-dependent r²SCAN hybrid": 0.9}, {"member": "Se", "r²SCAN": 0.2, "HSE06": 0.2, "dielectric-dependent r²SCAN hybrid": 0.21}, {"member": "Sb", "note": "Its charge is −1 at the core and −1 in the perfect crystal. Its record lists doubts.", "r²SCAN": 1.3, "HSE06": 1.32, "dielectric-dependent r²SCAN hybrid": 1.35}], "agreement": {"margin": 0.03, "all methods": {"on_each_member's_sign": {"agree": 10, "disagree": 0}, "on_each_pair's_order": {"agree": 41, "disagree": 2, "too_close_to_tell": 2}}, "HSE06 against r²SCAN": {"on_each_member's_sign": {"agree": 10, "disagree": 0}, "on_each_pair's_order": {"agree": 41, "disagree": 2, "too_close_to_tell": 2}, "mean_difference": -0.008, "mean_absolute_difference_as_percent_of_the_mean_size": 12.0, "mean_absolute_difference_in_changes_between_members_as_percent_of_their_mean_size": 25.7}, "dielectric-dependent r²SCAN hybrid against r²SCAN": {"on_each_member's_sign": {"agree": 10, "disagree": 0}, "on_each_pair's_order": {"agree": 44, "disagree": 0, "too_close_to_tell": 1}, "mean_difference": 0.046, "mean_absolute_difference_as_percent_of_the_mean_size": 7.7, "mean_absolute_difference_in_changes_between_members_as_percent_of_their_mean_size": 13.7}}}]}